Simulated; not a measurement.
{"material": "Ag(111) on MgWO₄(010) (wolframite structure)", "family": "metal films on oxides and halides", "design": {"metal": "Ag(111)", "substrate": "MgWO4(010)"}, "interface": "Ag(111) on MgWO₄(010) (wolframite structure)", "metal_structure": "fcc", "model": "A clean film on a clean face, at 0 K. It is strained to a common cell with at least six of its atoms to a layer, and never to a smaller one or a multiple of that, even where the two lattices match, so it usually meets the face at many different sites. The work of adhesion is the work to part them, or twice the metal's surface energy if that is less. The contact angle follows from it by the Young–Dupré equation.", "method": "r²SCAN+rVV10 with PAW at 450 eV, in the DFT code. The learned potential PET-MAD searched for the face's reconstruction and the film's placing, and DFT relaxed the lowest that it found, with the ceramic's lower half held and the film's outer layers rigid. There is no dipole correction. Each material's crystal and surface energy, and an insulator's band edges, were calculated once beforehand, and aren't among this design's timed runs.", "check_against_measurements": {"summary": "The work of adhesion was compared with published wetting, mostly read at second hand (Harding 1970, Ogino 1973, Li 1992, Gladkikh 2015, and others). Nearly all is of liquid drops, whose works were divided by 0.78, the median ratio of the liquids' measured tensions to the calculated surface energies. On 46 pairs, changes were 0.73 J/m² off, against 0.84 for predicting none, but changes of substrate alone were no better than predicting none, and Fe, Co and Ni on silica came out about 1 J/m² too low. So the least change is supported only for a change of metal. A single contact angle, fitted to all pairs, does better, at 0.60. Pairs that reacted in the laboratory were left out, though some are allowed here, such as Ti on MgO. The angle was not scored, and the height and the barrier are unchecked. Three pairs that were found later, on Y₂O₃ and BaTiO₃, were missed by 0.4 to 0.6 J/m², and leave those figures nearly as they are. Only 16 of the listed crystals were compared, so the rest are unchecked, as are films of Sb, Bi and compounds.", "properties": {"work of adhesion": {"bar": "missed, with an error in a change of 0.73 J/m² where at most 0.45 was allowed, and 73% of signs right where 80% were needed", "least_change_taken_as_resolved": "0.8 J/m²"}}, "failed": {"a work of adhesion's change between two substrates": "an error in a change of 0.68 J/m², against a bar of 0.45 and 0.60 for predicting no change"}}, "warnings": ["There is no Hubbard U, and no spin unless the metal is a magnet, so electrons that pass to the oxide's cations are poorly described."], "work_of_adhesion_J_per_m2": 0.55, "work_to_part_J_per_m2": 0.55, "work_to_part_before_sides_relax_J_per_m2": 0.58, "work_to_part_by_PET_MAD_J_per_m2": 0.22, "given_back_as_sides_relax_J_per_m2": {"film": 0.0, "ceramic": 0.03}, "contact_angle_degrees": 124, "metal_surface_energy_J_per_m2": 1.24, "ceramic_surface_energy_mean_of_both_faces_J_per_m2": 0.84, "first_layer_above_highest_ceramic_atom_angstrom": 2.6, "first_layer_to_nearest_ceramic_atom": {"Ag–O": {"least_angstrom": 2.58, "mean_angstrom": 2.94, "film_atoms": 10, "film_atoms_near_the_least": 6, "near_means_within_angstrom": 0.35}, "Ag–Mg": {"least_angstrom": 3.26, "mean_angstrom": 3.53, "film_atoms": 10, "film_atoms_near_the_least": 6, "near_means_within_angstrom": 0.35}, "Ag–W": {"least_angstrom": 3.87, "mean_angstrom": 4.12, "film_atoms": 10, "film_atoms_near_the_least": 6, "near_means_within_angstrom": 0.35}}, "in_the_top_angstrom_of_a_cell_of_the_bare_face": "2 O and 1 Mg", "area_angstrom2": 68.8, "film_principal_strains": [-0.015, -0.0292], "angle_as_laid_between_film_shortest_in_plane_bond_and_face_shortest_repeat_degrees": 0.0, "k_mesh": [5, 2, 1], "electron_barrier_with_HSE06_edges_eV": 1.05, "ceramic_HSE06_gap_on_its_mesh_eV": 4.88, "barrier_range_over_the_middle_atoms_eV": 0.12, "barrier_definition": "The bulk's HSE06 conduction edge, lined up on the electrostatic potential at the slab's middle atoms, less the slab's r²SCAN+rVV10 Fermi level. The range is the span of those atoms' line-ups. That span is between single sites of a thin, relaxed slab, and isn't the mean's error. In 173 test designs the innermost atoms alone moved the mean by at most about 0.25 eV.", "bulk_HSE06_and_r2SCAN_edges_seconds_on_16_CPUs": 31, "crystals": ["MgWO₄ is indexed in P2/c, with a = 4.668 Å, b = 5.663 Å, c = 4.911 Å, β = 90.5°, as DFT relaxed it. It started from the Crystallography Open Database's entry 9013903, which PET-MAD relaxed first."], "structure_relaxed_by_PET_MAD": {"cell_angstrom": [[-4.911, 0.0, 0.0], [0.115, -14.005, 0.0], [0.0, 0.0, 30.85]], "elements": ["O", "O", "O", "O", "O", "O", "Mg", "Mg", "Mg", "W", "W", "W", "O", "O", "O", "O", "O", "O", "O", "O", "O", "O", "O", "O", "W", "W", "W", "Mg", "Mg", "Mg", "O", "O", "O", "O", "O", "O", "O", "O", "O", "O", "O", "O", "Mg", "Mg", "Mg", "W", "W", "W", "O", "O", "O", "O", "O", "O", "O", "O", "O", "O", "O", "O", "W", "W", "W", "Mg", "Mg", "Mg", "O", "O", "O", "O", "O", "O", "Ag", "Ag", "Ag", "Ag", "Ag", "Ag", "Ag", "Ag", "Ag", "Ag", "Ag", "Ag", "Ag", "Ag", "Ag", "Ag", "Ag", "Ag", "Ag", "Ag", "Ag", "Ag", "Ag", "Ag", "Ag", "Ag", "Ag", "Ag", "Ag", "Ag", "Ag", "Ag", "Ag", "Ag", "Ag", "Ag", "Ag", "Ag", "Ag", "Ag"], "positions_angstrom": [[-2.027, -8.118, 5.506], [-2.065, -3.45, 5.506], [-1.988, -12.786, 5.506], [-0.29, -5.864, 5.5], [-0.328, -1.196, 5.5], [-0.251, -10.532, 5.5], [-3.593, -9.325, 6.029], [-3.632, -4.656, 6.029], [-3.555, -13.993, 6.029], [-1.159, -6.986, 6.571], [-1.197, -2.318, 6.571], [-1.121, -11.654, 6.571], [-4.56, -8.025, 7.076], [-4.599, -3.357, 7.076], [-4.522, -12.694, 7.076], [-2.674, -5.964, 7.076], [-2.712, -1.295, 7.076], [-2.636, -10.632, 7.076], [-0.244, -5.981, 8.261], [-0.282, -1.312, 8.261], [-0.205, -10.649, 8.261], [-2.093, -8.019, 8.265], [-2.131, -3.351, 8.265], [-2.054, -12.688, 8.265], [-3.622, -7.005, 8.715], [-3.661, -2.337, 8.715], [-3.584, -11.674, 8.715], [-1.151, -9.337, 9.537], [-1.189, -4.668, 9.537], [-1.228, 0.0, 9.537], [-2.893, -5.802, 9.818], [-2.931, -1.134, 9.818], [-2.855, -10.47, 9.818], [-4.358, -8.203, 9.818], [-4.396, -3.535, 9.818], [-4.32, -12.871, 9.818], [-1.911, -8.201, 11.206], [-1.945, -3.534, 11.212], [-1.868, -12.873, 11.212], [-0.438, -5.805, 11.211], [-0.471, -1.139, 11.208], [-0.397, -10.474, 11.21], [-3.607, -9.341, 11.455], [-3.646, -4.671, 11.452], [-3.682, -0.002, 11.455], [-1.18, -7.001, 12.3], [-1.207, -2.335, 12.302], [-1.132, -11.672, 12.304], [-4.559, -8.025, 12.768], [-4.584, -3.356, 12.769], [-4.509, -12.692, 12.77], [-2.714, -5.987, 12.768], [-2.738, -1.317, 12.772], [-2.665, -10.655, 12.772], [-0.244, -5.978, 13.97], [-0.269, -1.308, 13.965], [-0.197, -10.651, 13.969], [-2.122, -8.04, 13.96], [-2.148, -3.373, 13.971], [-2.069, -12.702, 13.974], [-3.638, -7.012, 14.427], [-3.663, -2.34, 14.428], [-3.589, -11.676, 14.436], [-1.161, -9.342, 15.026], [-1.196, -4.676, 15.055], [-1.228, -0.006, 15.04], [-2.778, -5.893, 15.532], [-2.807, -1.214, 15.534], [-2.746, -10.533, 15.533], [-4.495, -8.14, 15.53], [-4.524, -3.459, 15.533], [-4.433, -12.814, 15.533], [-7.369, -6.829, 18.114], [-4.948, -5.434, 18.211], [-7.35, -9.644, 18.117], [-4.908, -8.237, 18.09], [-7.333, -12.449, 18.188], [-4.903, -11.038, 18.172], [-7.313, -15.242, 18.09], [-4.879, -13.84, 18.148], [-7.291, -18.046, 18.199], [-4.858, -16.652, 18.106], [-4.088, -6.834, 20.564], [-6.568, -5.43, 20.602], [-4.067, -9.621, 20.558], [-6.532, -8.224, 20.532], [-4.052, -12.428, 20.591], [-6.518, -11.023, 20.59], [-4.019, -15.232, 20.539], [-6.495, -13.834, 20.573], [-4.006, -18.022, 20.597], [-6.465, -16.62, 20.563], [-5.718, -6.816, 22.997], [-3.274, -5.416, 22.997], [-5.695, -9.617, 22.997], [-3.251, -8.217, 22.997], [-5.672, -12.418, 22.997], [-3.228, -11.018, 22.997], [-5.649, -15.219, 22.997], [-3.206, -13.819, 22.997], [-5.626, -18.02, 22.997], [-3.183, -16.62, 22.997], [-7.355, -6.816, 25.35], [-4.911, -5.416, 25.35], [-7.332, -9.617, 25.35], [-4.888, -8.217, 25.35], [-7.309, -12.418, 25.35], [-4.865, -11.018, 25.35], [-7.286, -15.219, 25.35], [-4.842, -13.818, 25.35], [-7.263, -18.02, 25.35], [-4.82, -16.62, 25.35]]}, "structure_relaxed_by_DFT": {"cell_angstrom": [[-4.911, 0.0, 0.0], [0.115, -14.005, 0.0], [0.0, 0.0, 30.85]], "elements": ["O", "O", "O", "O", "O", "O", "Mg", "Mg", "Mg", "W", "W", "W", "O", "O", "O", "O", "O", "O", "O", "O", "O", "O", "O", "O", "W", "W", "W", "Mg", "Mg", "Mg", "O", "O", "O", "O", "O", "O", "O", "O", "O", "O", "O", "O", "Mg", "Mg", "Mg", "W", "W", "W", "O", "O", "O", "O", "O", "O", "O", "O", "O", "O", "O", "O", "W", "W", "W", "Mg", "Mg", "Mg", "O", "O", "O", "O", "O", "O", "Ag", "Ag", "Ag", "Ag", "Ag", "Ag", "Ag", "Ag", "Ag", "Ag", "Ag", "Ag", "Ag", "Ag", "Ag", "Ag", "Ag", "Ag", "Ag", "Ag", "Ag", "Ag", "Ag", "Ag", "Ag", "Ag", "Ag", "Ag", "Ag", "Ag", "Ag", "Ag", "Ag", "Ag", "Ag", "Ag", "Ag", "Ag", "Ag", "Ag"], "positions_angstrom": [[-2.027, -8.118, 5.506], [-2.065, -3.45, 5.506], [-1.988, -12.786, 5.506], [-0.29, -5.864, 5.5], [-0.328, -1.196, 5.5], [-0.251, -10.532, 5.5], [-3.593, -9.325, 6.029], [-3.632, -4.656, 6.029], [-3.555, -13.993, 6.029], [-1.159, -6.986, 6.571], [-1.197, -2.318, 6.571], [-1.121, -11.654, 6.571], [-4.56, -8.025, 7.076], [-4.599, -3.357, 7.076], [-4.522, -12.694, 7.076], [-2.674, -5.964, 7.076], [-2.712, -1.295, 7.076], [-2.636, -10.632, 7.076], [-0.244, -5.981, 8.261], [-0.282, -1.312, 8.261], [-0.205, -10.649, 8.261], [-2.093, -8.019, 8.265], [-2.131, -3.351, 8.265], [-2.054, -12.688, 8.265], [-3.622, -7.005, 8.715], [-3.661, -2.337, 8.715], [-3.584, -11.674, 8.715], [-1.151, -9.337, 9.537], [-1.189, -4.668, 9.537], [-1.228, 0.0, 9.537], [-2.893, -5.802, 9.818], [-2.931, -1.134, 9.818], [-2.855, -10.47, 9.818], [-4.358, -8.203, 9.818], [-4.396, -3.535, 9.818], [-4.32, -12.871, 9.818], [-1.907, -8.199, 11.198], [-1.942, -3.534, 11.201], [-1.866, -12.871, 11.199], [-0.44, -5.804, 11.2], [-0.474, -1.139, 11.197], [-0.4, -10.472, 11.197], [-3.608, -9.337, 11.486], [-3.646, -4.67, 11.485], [-3.682, -0.001, 11.486], [-1.177, -7.0, 12.306], [-1.206, -2.336, 12.305], [-1.133, -11.671, 12.304], [-4.55, -8.017, 12.748], [-4.579, -3.349, 12.749], [-4.505, -12.685, 12.747], [-2.716, -5.989, 12.749], [-2.744, -1.322, 12.748], [-2.671, -10.658, 12.747], [-0.25, -5.968, 13.958], [-0.279, -1.301, 13.951], [-0.206, -10.64, 13.953], [-2.108, -8.038, 13.952], [-2.136, -3.372, 13.959], [-2.062, -12.704, 13.954], [-3.635, -7.006, 14.418], [-3.662, -2.336, 14.417], [-3.589, -11.673, 14.42], [-1.158, -9.34, 15.073], [-1.194, -4.671, 15.101], [-1.228, -0.001, 15.075], [-2.797, -5.879, 15.518], [-2.824, -1.2, 15.51], [-2.757, -10.533, 15.512], [-4.476, -8.141, 15.51], [-4.504, -3.459, 15.518], [-4.424, -12.809, 15.512], [-7.369, -6.839, 18.1], [-4.947, -5.44, 18.163], [-7.354, -9.648, 18.107], [-4.92, -8.245, 18.074], [-7.328, -12.448, 18.156], [-4.904, -11.04, 18.147], [-7.302, -15.241, 18.075], [-4.874, -13.84, 18.123], [-7.284, -18.049, 18.158], [-4.855, -16.651, 18.085], [-4.086, -6.837, 20.504], [-6.562, -5.434, 20.536], [-4.067, -9.629, 20.506], [-6.532, -8.231, 20.491], [-4.046, -12.432, 20.526], [-6.518, -11.031, 20.532], [-4.016, -15.239, 20.488], [-6.49, -13.839, 20.515], [-4.0, -18.03, 20.527], [-6.465, -16.63, 20.507], [-5.71, -6.81, 22.905], [-3.266, -5.41, 22.905], [-5.687, -9.611, 22.905], [-3.244, -8.211, 22.905], [-5.664, -12.412, 22.905], [-3.221, -11.012, 22.905], [-5.642, -15.213, 22.905], [-3.198, -13.813, 22.905], [-5.619, -18.014, 22.905], [-3.175, -16.614, 22.905], [-7.347, -6.81, 25.258], [-4.903, -5.41, 25.258], [-7.324, -9.611, 25.258], [-4.88, -8.211, 25.258], [-7.301, -12.412, 25.258], [-4.858, -11.012, 25.258], [-7.278, -15.213, 25.258], [-4.835, -13.813, 25.258], [-7.256, -18.014, 25.258], [-4.812, -16.614, 25.258]]}, "run_times": ["search of a film's placings with PET-MAD (112 atoms): 67 s on 16 vCPUs (AMD EPYC).", "r²SCAN+rVV10 relaxation of a slab, 5 runs (40 to 112 atoms): 30 to 261 s each on 16 vCPUs (AMD EPYC).", "r²SCAN+rVV10 levels of a slab (112 atoms): 73 s on 16 vCPUs (AMD EPYC)."]}